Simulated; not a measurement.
{"material": "amorphous Hf₇₇Ti₂₃ oxide", "family": "amorphous high-κ oxides", "design": {"base": "Hf", "second": "Ti", "second_percent": 23, "third": null, "third_percent": 0, "fourth": null, "fourth_percent": 0, "nitrogen": 0}, "nominal_atomic_percent": {"Hf": 25.67, "O": 66.67, "Ti": 7.67}, "method": "One cell of this glass, which learned potentials quenched from the melt and DFT then relaxed. One cell's values scatter about the glass's. Springs kept the hot anions from pairing. So fast a quench leaves more disorder than a real glass has, and the composition may really crystallise or unmix. VASP then calculated the cells in r²SCAN+rVV10 at one k-point, without spin. A cell counts as relaxed if no force is over 0.15 eV/Å. A learned potential proposes how the ions follow a strain or a field, and directions in which it slides are pinned. That can leave one cell's modulus a fifth too high. The moduli are Voigt's averages, an upper bound. Neighbours are counted within 1.32 times the cation's usual distance to its three nearest anions, and their means are over the cations. The mean bond length averages each kind of bond's median. The formation energy is from the elements' crystals and molecules, whose runs had their own cutoff and k-meshes, with no correction. The electrons' responses are plain r²SCAN's. The spectrum is of independent electrons on a finer mesh, with the empty bands raised by HSE06's shift. Tauc's line is fitted where α is 30,000 to 200,000 per cm, and no gap is given where it ends well below the cells' lowest transitions. The index is at 633 nm, from ε∞ in a finite field, with that spectrum's dispersion.", "check_against_measurements": {"summary": "Against measurements on dense films and bulk glasses of oxides and oxynitrides, this method's mean error, and its root-mean-square error in a change, were: density 1% low and 5% (45 cases); Young's modulus 18% low and 21% (29 cases); index 1% high and 3% (34 cases); dielectric constant κ 3% low and 37% (76 cases); Tauc gap 13% low and 23% (31 cases, and 1 with no value). Over amorphous materials of all sorts, they were 1% high and 2% for 50 bond lengths, and 1% high and 13% for 53 coordination numbers. No formation energy or thermal conductivity was compared.", "properties": {"density": {"bar": "met", "least_change_taken_as_resolved": "12%"}, "Young's modulus": {"bar": "missed, with an error in a change of 21% (23% among films), against a bar of 11% and 64% for predicting no change", "least_change_taken_as_resolved": "26%"}, "refractive index": {"bar": "missed, with an error in a change of 4.1% among films, against a bar of 3.5% and 19% for predicting no change", "least_change_taken_as_resolved": "7%"}, "dielectric constant κ": {"bar": "missed, with an error in a change of 37% (45% among films), against a bar of 15% and 90% for predicting no change", "least_change_taken_as_resolved": "57%"}, "Tauc gap": {"bar": "missed, with an error in a change of 23%, against a bar of 9% and 39% for predicting no change", "least_change_taken_as_resolved": "26%"}, "mean bond length": {"bar": "missed, with an error in a change of 2.7% among films, against a bar of 2% and 22% for predicting no change", "least_change_taken_as_resolved": "4%"}, "mean coordination number": {"bar": "missed, with an error in a change of 13% (15% among films), against a bar of 10% and 69% for predicting no change", "least_change_taken_as_resolved": "17%"}}}, "atoms_in_the_cell": {"Hf": 26, "O": 68, "Ti": 8}, "density_g_per_cm3": 8.48, "youngs_modulus_gpa": 151.287, "mean_coordination": 6.265, "mean_bond_length_angstrom": 2.077, "formation_energy_ev_per_atom": -3.649, "static_dielectric_constant": 22.632, "refractive_index": 2.191, "tauc_gap_ev": 4.378, "bulk_modulus_gpa": 149.292, "shear_modulus_gpa": 56.827, "electronic_dielectric_constant": 4.626, "hse06_gap_between_levels_at_gamma_ev": 4.454, "failures": [], "structure_from_the_learned_potential": {"cubic_cell_side_angstrom": 10.643, "positions_angstrom": {"Hf": [[5.476, 8.578, 7.807], [1.438, 6.873, 10.386], [0.851, 3.891, 8.236], [6.932, 10.321, 2.405], [6.716, 0.906, 6.099], [4.033, 3.517, 4.45], [9.515, 1.201, 3.612], [1.071, 3.63, 3.32], [1.475, 6.768, 3.19], [6.222, 5.728, 5.766], [1.537, 1.391, 6.226], [3.241, 6.485, 6.43], [4.997, 6.575, 2.618], [8.726, 2.815, 0.801], [1.079, 1.088, 0.862], [4.632, 9.274, 4.617], [8.206, 8.655, 9.564], [3.988, 9.007, 1.013], [9.667, 8.654, 1.946], [5.785, 0.604, 9.712], [8.777, 3.593, 5.894], [8.51, 8.503, 5.138], [10.558, 6.769, 7.493], [2.364, 9.69, 8.571], [6.989, 3.378, 8.792], [5.221, 5.989, 9.679]], "O": [[5.017, 2.564, 2.821], [4.931, 3.989, 8.76], [3.46, 8.321, 7.304], [2.432, 2.665, 1.757], [8.148, 2.11, 7.364], [6.705, 3.302, 0.482], [7.943, 3.671, 2.75], [5.498, 4.9, 3.882], [10.559, 5.364, 3.428], [8.986, 3.736, 9.416], [0.295, 0.298, 4.766], [10.124, 1.705, 10.384], [2.313, 2.381, 4.465], [8.836, 7.018, 8.456], [6.871, 5.849, 2.075], [4.926, 2.291, 5.802], [5.938, 0.162, 4.125], [9.466, 10.118, 8.854], [10.392, 2.9, 4.73], [7.674, 1.522, 9.832], [0.116, 2.026, 7.592], [1.278, 10.061, 6.862], [1.576, 0.287, 9.826], [0.694, 7.585, 1.449], [1.667, 5.23, 1.382], [4.976, 7.285, 0.657], [0.301, 8.462, 3.656], [5.095, 6.494, 7.625], [2.799, 9.924, 4.622], [9.225, 4.877, 1.073], [2.328, 3.246, 7.002], [7.092, 5.29, 9.67], [9.173, 7.356, 0.264], [10.172, 8.101, 6.084], [8.6, 9.857, 3.518], [10.558, 10.493, 1.87], [1.815, 3.322, 9.893], [1.74, 5.699, 7.43], [8.081, 10.146, 6.075], [10.038, 4.764, 6.946], [2.617, 8.49, 10.388], [8.6, 7.363, 3.26], [8.063, 1.269, 2.039], [4.424, 9.758, 9.332], [5.551, 8.648, 2.794], [4.295, 1.99, 10.534], [5.394, 0.056, 1.081], [0.939, 8.019, 8.707], [7.937, 9.39, 0.862], [1.938, 7.363, 5.149], [10.457, 2.46, 2.169], [3.101, 5.759, 9.92], [6.404, 7.704, 9.372], [4.708, 7.174, 4.84], [8.056, 5.209, 4.798], [5.337, 9.966, 6.348], [6.867, 9.972, 8.575], [6.988, 7.605, 6.101], [5.719, 1.72, 8.045], [7.991, 1.931, 4.82], [0.147, 5.577, 9.405], [3.195, 7.673, 2.482], [3.143, 1.019, 7.519], [2.604, 4.979, 3.847], [4.307, 4.722, 6.104], [4.558, 4.83, 1.3], [2.89, 0.071, 1.653], [7.074, 4.344, 6.957]], "Ti": [[4.119, 2.723, 7.465], [8.934, 5.646, 10.03], [1.159, 9.23, 5.138], [8.621, 5.507, 2.901], [4.03, 1.544, 1.558], [2.846, 4.244, 0.455], [9.342, 1.21, 8.754], [6.242, 3.964, 2.096]]}}, "structure_relaxed_by_dft": {"cubic_cell_side_angstrom": 10.617, "positions_angstrom": {"Hf": [[5.505, 8.539, 7.777], [1.383, 6.848, 10.387], [0.892, 3.867, 8.134], [6.901, 10.282, 2.422], [6.684, 0.91, 6.116], [3.994, 3.513, 4.488], [9.473, 1.212, 3.603], [1.065, 3.633, 3.261], [1.463, 6.77, 3.213], [6.212, 5.721, 5.76], [1.562, 1.342, 6.153], [3.265, 6.491, 6.424], [4.959, 6.567, 2.63], [8.704, 2.791, 0.793], [1.075, 1.072, 0.878], [4.59, 9.297, 4.614], [8.207, 8.622, 9.555], [3.985, 8.998, 0.99], [9.639, 8.631, 1.95], [5.811, 0.568, 9.714], [8.742, 3.573, 5.861], [8.49, 8.489, 5.127], [10.536, 6.723, 7.466], [2.351, 9.627, 8.58], [6.958, 3.366, 8.773], [5.214, 5.981, 9.688]], "O": [[4.962, 2.586, 2.825], [4.891, 3.969, 8.773], [3.479, 8.309, 7.317], [2.396, 2.663, 1.679], [8.137, 2.101, 7.348], [6.685, 3.287, 0.482], [7.924, 3.652, 2.749], [5.463, 4.886, 3.862], [10.528, 5.369, 3.401], [8.949, 3.727, 9.368], [0.262, 0.301, 4.777], [10.148, 1.76, 10.329], [2.291, 2.359, 4.376], [8.815, 6.974, 8.441], [6.846, 5.826, 2.077], [4.875, 2.281, 5.843], [5.905, 0.188, 4.13], [9.457, 10.098, 8.852], [10.347, 2.907, 4.678], [7.688, 1.514, 9.816], [0.154, 2.005, 7.526], [1.246, 10.018, 6.875], [1.569, 0.271, 9.82], [0.708, 7.585, 1.498], [1.639, 5.19, 1.339], [4.969, 7.274, 0.677], [0.258, 8.44, 3.687], [5.103, 6.472, 7.625], [2.771, 10.005, 4.704], [9.184, 4.863, 1.058], [2.36, 3.206, 6.85], [7.075, 5.277, 9.649], [9.251, 7.346, 0.238], [10.14, 8.088, 6.094], [8.57, 9.837, 3.515], [10.508, 10.475, 1.882], [1.945, 3.324, 9.73], [1.745, 5.658, 7.358], [8.058, 10.132, 6.049], [10.009, 4.738, 6.907], [2.569, 8.461, 10.398], [8.552, 7.354, 3.25], [8.03, 1.259, 2.028], [4.431, 9.704, 9.371], [5.518, 8.646, 2.795], [4.3, 1.948, 10.473], [5.39, 0.074, 1.094], [0.94, 7.967, 8.677], [7.907, 9.339, 0.866], [1.955, 7.39, 5.149], [10.419, 2.45, 2.143], [3.085, 5.801, 9.886], [6.404, 7.689, 9.381], [4.702, 7.192, 4.84], [8.029, 5.204, 4.778], [5.313, 9.956, 6.35], [6.875, 9.937, 8.537], [6.965, 7.607, 6.111], [5.722, 1.699, 8.052], [7.945, 1.931, 4.808], [0.167, 5.513, 9.348], [3.183, 7.658, 2.492], [3.121, 0.974, 7.56], [2.598, 4.98, 3.814], [4.319, 4.774, 6.067], [4.555, 4.823, 1.245], [2.887, 0.079, 1.662], [7.044, 4.319, 6.935]], "Ti": [[4.064, 2.637, 7.538], [8.92, 5.598, 9.972], [1.126, 9.205, 5.165], [8.594, 5.5, 2.886], [4.017, 1.56, 1.539], [2.864, 4.256, 0.395], [9.357, 1.215, 8.718], [6.223, 3.947, 2.107]]}}, "run_times": ["melt and quench on the learned potential PET-MAD-S 1.6 (with VASP's single points, to correct its pressure), 5 runs (99 to 102 atoms): 3,957 to 6,307 s each on 4 vCPUs (AMD EPYC, Intel Xeon).", "r²SCAN+rVV10 relaxation in VASP, 6 runs (99 to 102 atoms): 513 to 1,749 s each on 16 vCPUs (AMD EPYC, Intel Xeon).", "r²SCAN response to a field in VASP, 4 runs (99 to 102 atoms): 1,125 to 2,092 s each on 16 vCPUs (AMD EPYC, Intel Xeon).", "r²SCAN+rVV10 force constants in VASP, 4 runs (99 to 102 atoms): 875 to 1,126 s each on 16 vCPUs (AMD EPYC).", "r²SCAN+rVV10 elastic constants in VASP, 6 runs (99 to 102 atoms): 1,048 to 4,682 s each on 16 vCPUs (AMD EPYC, Intel Xeon).", "HSE06 levels in VASP, 4 runs (99 to 102 atoms): 263 to 376 s each on 16 vCPUs (AMD EPYC).", "r²SCAN optical spectrum in VASP, 4 runs (99 to 102 atoms): 573 to 692 s each on 16 vCPUs (AMD EPYC, Intel Xeon).", "melt and quench on the learned potential PET-MAD-S 1.6 (102 atoms): 8,652 s on 4 vCPUs (AMD EPYC)."]}